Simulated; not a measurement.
{"formula": "MgW2O6", "space_group": "Pmn2_1", "property": "altermagnetism and spin splitting", "method": {"name": "r²SCAN+U (U = 3 eV on W)", "program": "dft", "known_error": "Its classing of a given order agreed with a second analysis for all 137 antiferromagnets in our tests, and r²SCAN overstated the largest splitting by 40% in the one metal that we set against photoemission (Yang et al., arXiv:2405.12575)."}, "notes": ["A mean splitting is over a k-mesh with points where symmetry allows no splitting, which in our tests made it typically 5% too low, and can hide most of a small one.", "The remaining notes are on the crystal's structure and ground state.", "The gap in r²SCAN+U may be too narrow, but a U on Mo or W can also open a gap in a crystal that is really a metal.", "The magnetic orders were compared without spin–orbit coupling, which is strong on W, and can change which is lowest.", "r²SCAN+U can choose the wrong magnetic order, or give one to a crystal that really has none.", "A U can give moments to a compound with one d electron that really has none, as it does the metal SrVO₃, and VO₂, whose ions really pair."], "caution": "The crystal's structure or ground state is in some doubt; see the notes after the results.", "values": {"is_altermagnet": true, "largest_spin_moment_within_a_sphere_μB": 0.4, "wave_type": "d", "mean_splitting_in_the_top_1_eV_of_filled_states_eV": 0.016, "mean_splitting_in_the_bottom_1_eV_of_empty_states_eV": 0.021, "largest_splitting_in_those_filled_states_eV": 0.055, "is_clearly_below_other_sorts_of_order": true, "best_other_order_less_best_altermagnet_meV_per_magnetic_atom": 3.3}, "structure": {"cell": {"a": 7.517, "b": 5.439, "c": 5.093}, "sites": [["Mg", "2a", 0, 0.1779, 0], ["W", "4b", 0.2463, 0.7412, 0.0185], ["O", "2a", 0, 0.2707, 0.387], ["O", "2a", 0, 0.7946, 0.1304], ["O", "4b", 0.1824, 0.4463, 0.8584], ["O", "4b", 0.1914, 0.9839, 0.7499]], "relaxed_in": "r²SCAN+U (U = 3 eV on W)", "starting_structure": "a calculated one from the Alexandria database"}, "ground_state": {"method": "r²SCAN+U", "program": "dft", "energy_above_hull_meV_per_atom": 133, "magnetic_order": "antiferromagnetic"}, "notes_on_the_results": {"notes": ["In the calculated order, spins are parallel out to 3.66 Å, and opposed in all of the W–W pairs at 3.70 Å and in none at 3.80 Å. The real crystal's pattern can be another.", "It is an altermagnet, of d-wave type. No translation or inversion takes one spin's atoms to the other's, but a mirror does. So the two spins' bands are split, with a sign that changes across two surfaces through Γ. Of the orders that were searched, the best that isn't an altermagnet lies 3.3 meV per W higher. An order that alternates from cell to cell is no altermagnet. For each of the 7 distinct ways to double the cell, the one that is most like this order was also run, with no atom moved from this order's own relaxed structure. The lowest of those, which alternates across the (100) planes, lies 24 meV per W higher. The energy that is given for the best other order counts the lowest of the doubled cells too.", "The splittings leave out spin–orbit coupling, and are between each band and the same band of the other spin at its k-point. The largest splitting found in the top 1 eV of the filled states is 0.055 eV, between −0.38 and −0.32 eV from the valence top, at a point near k = (0.25, 0.3, 0.39). Bands are paired in order of energy, which understates a splitting where they cross. Here k is in the reciprocal axes of the conventional cell. Spin–orbit coupling can quench or turn the moments of W, so the real order is unsure.", "The remaining notes are on the crystal's structure and ground state.", "Against the structure on which the magnetic orders were first compared, the lowest one's relaxation strains the crystal by up to 1.4% and shifts atoms by up to 0.07 Å."]}, "run_times": {"this_property": ["r²SCAN+U single point, 8 runs (spin-polarised): from 23 s (18 atoms, 128 k-points) to 54 s (36 atoms, 64 k-points) on 16 vCPUs (AMD EPYC), summing to 4.5 min."]}}